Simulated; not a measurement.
{"property": "migration barrier, by several methods", "host": "ZnTe", "host_structure": "zinc-blende", "defect": "interstitial Hf", "charge": 1, "unpaired_electrons": 3, "definition": "The highest point of the lowest path that was found on which the guest can travel without end in at least one direction, counted from the defect's lowest form (a form is a relaxed local minimum), at a fixed charge and spin. As for diffusion in equilibrium, the path needn't pass through that form, though a guest that starts there has to get out of it first. The guest may take a host atom's site while that atom stays beside it (within 3.3 Å for the lowest form, unless the path has a lower one, and about 4.7 Å on the way, or 0.3 Å more in the larger cell). It leaves out the energy to form the defect, and any trapping at others. That path is r²SCAN's, for travel in all three dimensions. A rough first look in r²SCAN tried the charges +4, +3, +2, +1 and 0. This one was taken as the lowest of those over part of the gap. It needn't be the stable one at a given Fermi level.", "in_every_method": "The structures are r²SCAN's, in fixed supercells on the host's r²SCAN lattice, and the other methods' values are at those. A method shares the doubts of those that it builds on. There is no zero-point, thermal or spin–orbit term, and the two functionals have no added dispersion term. The number of unpaired electrons is held. A charged cell has a uniform background, and no correction, which would nearly cancel in a barrier.", "check_against_measurements": "Only the two functionals were set against measurements of anything like this defect. The search can miss a lower form or path, which no later method would mend, and a measured barrier can include trapping or be along a harder direction.", "methods": [{"method": "r²SCAN", "program": "dft", "how": "Plane-wave PAW DFT, on the host's r²SCAN lattice, with the supercell fixed and all atoms free. Forms were relaxed from many starts and joined by climbing-image elastic bands, in r²SCAN at 420 eV, in 64 sites with 2×2×2 k-points. The search then went on from its low forms and hops in 128 sites with one mean-value k-point. In all it took 150 relaxations and 56 bands in r²SCAN. r²SCAN's barrier is from single points on the deciding structures, at 520 eV with 2×2×2 k-points. Those runs were made earlier, and aren't among the times below.", "known_error": "It missed 10 loosely measured barriers of interstitials, most in nitrides, by 0.43 eV on average (at worst 1.15 too low).", "doubts": ["Some of these results are doubtful; see the notes after them."], "barrier_eV": 1.61, "notes_on_the_results": {"doubts": ["The search reached its limit of time before it had tried every likely hop, so a lower path is likelier than usual.", "If the spin changes on the way, to 1 unpaired electrons, the barrier in r²SCAN could be as low as 0.99 eV. The crossing between the spins wasn't calculated."]}}, {"method": "HSE06", "program": "dft", "how": "r²SCAN's value, plus the change from r²SCAN to HSE06 in self-consistent single points, in 64 sites at 520 eV with 2×2×2 k-points.", "known_error": "With its own structures it did about as well as r²SCAN on those.", "barrier_eV": 1.76}, {"method": "RPA+ on r²SCAN's orbitals", "program": "dft", "how": "r²SCAN's value, plus the change from r²SCAN to exact exchange with random-phase correlation and a local short-range correction, evaluated once on r²SCAN's orbitals. That is for the whole cell of 64 sites at 500 eV, without the cores' correlation, at the one k-point (½, ½, 0).", "known_error": "It wasn't checked on this sort of defect, and was no nearer than r²SCAN to other guests' measured barriers. Another k-point moved its change by up to 0.24 eV in a test with a small gap, and by 0.03 or less in four others.", "barrier_eV": 1.7, "each_run_with_its_scf": ["73.5 minutes on 60 vCPUs, with 40 GiB", "103.4 minutes on 60 vCPUs, with 40 GiB"]}, {"method": "RPA+ on HSE06's orbitals", "program": "dft", "how": "HSE06's value, plus the change from HSE06 to exact exchange with random-phase correlation and a local short-range correction, evaluated once on HSE06's orbitals. That is for the whole cell of 64 sites at 500 eV, without the cores' correlation, at the one k-point (½, ½, 0).", "known_error": "It wasn't checked on this sort of defect, and was no nearer than r²SCAN to other guests' measured barriers. Other k-points moved its change by up to 0.05 eV in five hops in Si and Ge.", "barrier_eV": 1.7, "each_run_with_its_scf": ["140.1 minutes on 60 vCPUs, with 58 GiB", "83.5 minutes on 60 vCPUs, with 58 GiB"]}, {"method": "CCSD(T) embedded in RPA+", "program": "dft", "how": "The value in RPA+ on HSE06's orbitals, plus the change when coupled cluster with singles, doubles and perturbative triples replaces it for a region around the defect, in the same cell and at the same k-point. It keeps about 8 to 11 virtual natural orbitals for each occupied one, with an MP2 correction for more. The rest of the crystal stays in RPA+.", "known_error": "It wasn't checked on this sort of defect, and was no nearer than r²SCAN to other guests' measured barriers. A larger region or more virtual orbitals moved it by up to 0.03 eV in five simple closed-shell hops.", "why_null": "It wasn't run, since a region of whole shells, with all the nearest neighbours of the atoms that change, would have over about 33 occupied orbitals, the limit that was set for these machines' memory.", "barrier_eV": null}], "structures": {"about": "r²SCAN's places in the smaller cell, in Å, of the atoms near the change, at the minimum and then at the saddle, where like atoms are paired by nearness. The saddle needn't lie beside the minimum, so the arrows needn't show a single hop, and an atom's periodic image may be nearer to the guest than the place that is shown.", "unit_cell_ang": [[6.114, 0.0, 0.0], [0.0, 6.114, 0.0], [0.0, 0.0, 6.114]], "supercell_ang": [[0.0, 0.0, 12.228], [12.228, 0.0, 0.0], [0.0, 12.228, 0.0]], "atoms": ["Hf 0.00 0.00 0.00 → 0.83 -0.66 -0.66", "Zn 1.61 1.62 -1.63 → 1.59 1.80 -1.56", "Zn 1.62 -1.62 1.62 → 1.59 -1.56 1.80", "Te 3.09 0.00 0.00 → 3.39 0.05 0.04", "Zn -1.64 -1.62 -1.61 → -1.72 -1.64 -1.64", "Zn -1.62 1.62 1.63 → -1.48 1.50 1.49", "Te 0.00 -3.09 0.00 → -0.13 -3.26 -0.04", "Te -0.01 -0.01 -3.09 → -0.13 -0.04 -3.26", "Te 0.00 3.09 0.01 → -0.02 3.15 0.03", "Te -0.01 0.00 3.10 → -0.02 0.03 3.14", "Te -3.10 0.01 0.01 → -3.05 -0.01 -0.02"]}, "run_times": ["r²SCAN single point, in the DFT code, 2 runs (65 atoms): 86 to 90 s each on 16 vCPUs (AMD EPYC).", "HSE06 single point, in the DFT code, 2 runs (65 atoms): 651 to 802 s each on 16 vCPUs (AMD EPYC).", "RPA+ single point on r²SCAN's orbitals, in the DFT code, 2 runs (65 atoms): 4,412 to 6,207 s each on 60 vCPUs (Intel Xeon).", "RPA+ single point on HSE06's orbitals, in the DFT code, 2 runs (65 atoms): 5,011 to 8,408 s each on 60 vCPUs (Intel Xeon)."]}